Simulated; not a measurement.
{"formula": "Y2Ru2CP2", "space_group": "C2/m", "property": "Mössbauer parameters", "of": {"nucleus": "99Ru"}, "method": {"name": "r²SCAN", "program": "dft", "known_error": "In our tests its isomer shifts missed 11 measured ones by 0.06 mm/s on average, of a range of 1.9."}, "notes": ["The parameters are for atoms at rest. Velocities are for the γ ray of 89.4 keV. The coupling is eQVzz, for the excited level's tabulated quadrupole moment Q of +231 mb (Stone, IAEA, INDC(NDS)-0833, 2021).", "The isomer shift is against Ru metal, from the density at the nucleus by a straight line that is fitted to the measured shifts of 11 sites. Four of those are complex ions, which we calculated in salts of our own choice. We haven't compared this nucleus's calculated couplings with measured ones."], "values": {"sites": {"Ru": {"isomer_shift_mm_per_s": -0.19, "quadrupole_coupling_mm_per_s": -0.27, "Vzz_1e21_V_per_m2": -3.45, "asymmetry": 0.38, "Vzz_axis": "along b"}}}, "structure": {"cell": {"a": 10.949, "b": 3.905, "c": 6.654, "beta": 125.9}, "sites": [["Y", "4i", 0.434, 0, 0.6899], ["Ru", "4i", 0.1969, 0, 0.0858], ["C", "2a", 0, 0, 0], ["P", "4i", 0.1758, 0, 0.7068]], "relaxed_in": "r²SCAN", "starting_structure": "a calculated one from the Alexandria database"}, "ground_state": {"method": "r²SCAN", "program": "dft", "energy_above_hull_meV_per_atom": 97, "magnetic_order": "none"}, "notes_on_the_results": {"notes": ["By Löwdin's projections, Ru's d orbitals hold 7.32 electrons, and dxy + dx²−y² − (dxz + dyz)/2 − dz² is −0.13, with z along the axis of Vzz. These counts move charge from anions to cations, so they compare only between sites with like neighbours, and to about 0.03 electron. A positive imbalance makes Vzz more positive, but uneven p orbitals, which aren't counted, often outweigh it."]}, "run_times": {"this_property": ["r²SCAN single point with electric field gradients, 2 runs (7 atoms): 10 s (1,701 k-points) and 40 s (3,872 k-points) on 16 vCPUs.", "r²SCAN single point (7 atoms, 864 k-points): 11 s on 16 vCPUs (AMD EPYC).", "Together these used 16 vCPU-minutes."]}}